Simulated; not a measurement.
{"formula": "Hf5VSb2", "space_group": "I4/mcm", "property": "Bader charges", "method": {"name": "r²SCAN, with Bader's analysis of the density", "program": "our DFT code", "known_error": "In our tests on over 100 crystals, our DFT code's and VASP's mean charges of an element differed by 0.01 e in the median, and by about 0.3 e at most, in perchlorates, where our DFT code's match a calculation with all the electrons."}, "notes": ["Sites are numbered by element in the order of the structure's list, and are given only where an element's atoms differ by 0.05 e or more.", "A Bader charge is not an oxidation state: in a salt it's usually smaller, and in an alloy it also counts how the atoms share the space.", "Our own script averages the atoms' charges, and gives any maximum of the density on a bond between two like atoms of a non-metal or metalloid to those atoms.", "Electrons between the atoms, as in an electride, count as an atom's unless the density has a maximum there.", "The values leave out spin–orbit coupling."], "values": {"mean_charges_e": {"Hf": 0.9, "V": -1.16, "Sb": -1.67}, "charges_of_unlike_sites_e": {"Hf1": 0.8, "Hf2": 0.93}, "mean_basin_volumes_Å3": {"Hf": 17.9, "V": 19.0, "Sb": 29.9}}, "structure": {"cell": {"a": 11, "c": 5.558}, "sites": [["Hf", "4b", 0, 0.5, 0.25], ["Hf", "16k", 0.0737, 0.2052, 0], ["V", "4a", 0, 0, 0.25], ["Sb", "8h", 0.1625, 0.6625, 0]], "relaxed_in": "r²SCAN", "starting_structure": "a calculated one, made by putting other elements into a structure from the Materials Project or the Crystallography Open Database and relaxing it with the learned potential PET-OMat"}, "ground_state": {"method": "r²SCAN", "program": "our DFT code", "energy_above_hull_meV_per_atom": 0, "magnetic_order": "none"}, "run_times": {"this_property": ["Our DFT code, r²SCAN single point with Bader charges (16 atoms, 320 k-points): 50 s on 16 vCPUs (Intel Xeon)."]}}